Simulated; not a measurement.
{"fragment": "CH2CNCH", "formula": "C3H3N", "face": "IrAl(110)", "about": "Part of a network of reactions for the thermal atomic layer deposition of IrAl on itself. The slab was cut from the crystal at rev-vdW-DF2's lattice (a = 3.006 Å), and is 6.5 Å thick, with its lowest 50% of atoms held and Al and Ir outermost. In rev-vdW-DF2 it had the lowest surface energy, by only 1 to 3%, of 8 endings of 5 low-index faces that aren't polar, each in its smallest cell, at chemical potentials midway between those of the film's equilibria with its two neighbouring solids. In rev-vdW-DF2's tests of this slab with Cl, CO and an adatom, a finer k-mesh than the energies' moved an energy of adsorption by up to 0.04 eV (2.2%), a wider cell (where the site was the same) by 0.02 eV (1.0%), and more held layers by 0.08 eV (4.1%), where the percentages are of those energies' mean size.", "method": "Plane-wave PAW DFT. rev-vdW-DF2 made the structures and vibrations, from starts that learned potentials proposed, and r²SCAN+rVV10, optB88-vdW and RPBE are single points on those structures. optB88-vdW is close kin to rev-vdW-DF2, so their agreement shows little, and RPBE has no dispersion, so it binds large fragments too weakly. A star marks what is adsorbed. Each fragment is alone in its cell on a clean face, where a film that grows is crowded and rough. Energies are electronic, with no zero-point energy unless they say so. The slab is Al32Ir32, with its lowest 32 atoms held, in a cell of 1.02 nm² by 22.5 Å, with a dipole correction. Its k-mesh is 2×2 shifted for structures and 3×3 for energies, which are extrapolated from a Gaussian smearing of 0.2 eV. Each energy had a search for lower electronic states. rev-vdW-DF2's also tested for a magnet, and the other methods have spin only where it found one. Free molecules and solids were relaxed in rev-vdW-DF2 too, in cells and meshes of their own, and each method has one cutoff for them and the slab. Atoms count as bonded within 1.22 times the sum of their covalent radii plus 0.1 Å, and hollows of different stacking aren't told apart. Wavenumbers are with the slab held still, so by the reduced mass the stretch of a bond to one of its atoms is too low, by up to about half where that atom is much the lighter.", "search": "The learned potential PET-MAD relaxed 112 starts, which were made by docking it at random sites. It then tried 64 changes to the lowest. Another learned potential relaxed 144 more starts. DFT relaxed 5 of the proposed structures.", "known_errors": ["Against 9 binding energies of H, O and small molecules on Ru, Rh and Ir, derived from measurements, the mean absolute error was 0.33 eV (29% of the mean size) in rev-vdW-DF2, 0.49 (43%) in r²SCAN+rVV10, 0.33 (29%) in optB88-vdW and 0.29 (25%) in RPBE. In rev-vdW-DF2, all of them were too strong. RPBE's error is mostly that of NH₃ and two alkanes, which it binds too weakly or not at all. In rev-vdW-DF2, 7 differences between them of over 0.2 eV (0.61 on average) were 25% off, and 100% had the right sign. So rev-vdW-DF2 missed our pass mark (0.2 eV and 25%, with differences under 50% off and 85% right in sign). Trends between faces are barely tested. No measured case had a halogen, a precursor or a large ligand, or was on Mo or a compound.", "A random 75 early fragments were searched again, about three times as hard and from another seed. In rev-vdW-DF2 that found a state over 0.1 eV lower (3% of a mean formation energy) in 6 of them, by at most 0.8 eV. The larger ones among them had had about 50 to 65 starts on PET-MAD, where later ones have 112."], "first_starts_that_became_something_else_on_PET-MAD": {"cyclo[CCH2CHN]*": 1, "CH2CNC* + H*": 1}, "formation_energy_eV": {"reaction": "3 CH4(g) + NH3(g) → CH2CNCH* + 6 H2(g)", "rev-vdW-DF2": 4.13, "r²SCAN+rVV10": 4.57, "optB88-vdW": 4.19, "RPBE": 5.41, "range": "1.28 eV, 28% of their mean size (0.44 eV without RPBE)", "signs": "agree"}, "in_rev-vdW-DF2": {"bonded": "C to 1 Ir (×2); C to 1 Al and 1 Ir", "bonds_to_the_slab_Å": {"C1–Ir(s)": [2.05], "C4–Ir(s)": [2.08], "C4–Al(s)": [2.33], "C5–Ir(s)": [2.22]}, "own_bonds_Å": {"C1–H2": 1.1, "C1–N3": 1.31, "N3–C4": 1.33, "C4–C5": 1.49, "C5–H6": 1.1, "C5–H7": 1.1}, "bader_charge_e": -0.7, "bader_charges_e": {"C1": 0.35, "H2": 0.07, "N3": -1.3, "C4": 0.23, "C5": -0.11, "H6": 0.02, "H7": 0.03}, "work_function_eV": {"clean": 5.22, "with_it": 4.87}, "d_band_centre_of_the_bonded_atoms_when_clean_eV": -1.69, "largest_move_of_a_slab_atom_Å": 0.28, "wavenumbers_cm-1": "124 185 246 272 367 427 499 538 587 703 784 914 988 1071 1176 1223 1409 1479 2966 2980 3033", "poses_and_their_eV_above_it_on_the_structures_mesh": [["C to 1 Ir (×2); C to 1 Al and 1 Ir", 0.0], ["C to 1 Ir (×2)", 0.25], ["C to 1 Ir; C to 1 Al and 1 Ir; C to 1 Al", 0.33], ["C to 1 Ir (×3)", 0.37]], "structure_Å": "C1 0.00 0.00 1.69; H2 0.06 -0.75 2.49; N3 -0.60 1.10 2.06; C4 -1.34 2.08 1.54; C5 -1.04 3.48 1.94; H6 -0.14 3.59 2.56; H7 -1.89 3.99 2.40; Ir(s) 0.87 -0.51 -0.09; Al(s) 0.14 1.95 -0.25; Ir(s) -2.57 1.97 -0.13; Ir(s) -0.92 4.34 -0.11"}, "run_times": ["a search for a fragment's poses with the learned potential PET-MAD (71 atoms): 784 s on 16 vCPUs (Intel Xeon).", "relaxations with a learned potential, and not DFT (71 atoms): 18 s on one shared H100.", "rev-vdW-DF2 relaxation of a slab, 6 runs (64 to 71 atoms): 18 to 127 s each on 16 vCPUs (AMD EPYC, Intel Xeon).", "rev-vdW-DF2 single point on a slab, with a search for lower electronic states, 3 runs (64 to 71 atoms): 18 to 206 s each on 16 vCPUs (AMD EPYC).", "r²SCAN+rVV10 single point on a slab, with a search for lower electronic states, 2 runs (64 to 71 atoms): 67 to 71 s each on 16 vCPUs (AMD EPYC).", "optB88-vdW single point on a slab, with a search for lower electronic states, 2 runs (64 to 71 atoms): 24 to 42 s each on 16 vCPUs (AMD EPYC).", "RPBE single point on a slab, with a search for lower electronic states, 2 runs (64 to 71 atoms): 18 to 43 s each on 16 vCPUs (AMD EPYC, Intel Xeon).", "rev-vdW-DF2 force constants of an adsorbate by finite differences in the DFT code, 2 runs (71 atoms): 202 to 397 s each on 16 vCPUs (AMD EPYC, Intel Xeon)."]}